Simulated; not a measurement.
{"formula": "C16H20CuMo6N6O22", "space_group": "P-1", "property": "refractive index and optical absorption", "method": {"name": "r²SCAN+rVV10 by independent particles, moved to HSE06's gap, without excitons, local fields, phonons or spin–orbit coupling", "program": "dft", "known_error": "We have no test on magnets, and in our tests on 54 other crystals with direct gaps over 1.2 eV, it missed the refractive index measured below the gap by 3% on average."}, "notes": ["The onsets share the error of HSE06's gap. In our tests on nine magnetic oxides of copper, HSE06's gap was always wider than the measured one, by 1.4 eV on average.", "Coordinates of k are in the reciprocal axes of the conventional cell.", "The remaining notes are on the crystal's structure and ground state.", "r²SCAN binds monovalent Cu in oxides too weakly against divalent Cu and the metal, by about 0.1 eV for each Cu atom in our test against measurement. So it makes Cu₂O unstable against CuO and Cu, though the real one is stable.", "Without a U, the gap in r²SCAN+rVV10 of a compound with moments on an open d shell can be several times too narrow.", "r²SCAN+rVV10 can choose the wrong magnetic order, or give one to a crystal that really has none."], "caution": "Some of these results are doubtful; see the notes after them.", "values": {"refractive_index_at_long_wavelengths": 1.89, "electronic_permittivity": 3.58, "refractive_index_at_589_nm": 1.93, "refractive_index_at_589_nm_by_polarisation": {"at 33° from a": 1.79, "at 43° from b": 1.97, "at 20° from c": 2.02}, "birefringence_at_long_wavelengths": 0.22, "birefringence_at_589_nm": 0.236, "abbe_number": 35, "onset_of_direct_absorption_at_1_per_μm_eV": 4.63, "onset_above_band_gap_eV": 0.82, "onset_of_direct_absorption_at_10_per_μm_eV": 5.82, "direct_absorption_at_589_nm_per_μm": 0, "efficiency_of_an_ideal_solar_cell_0.5_μm_thick_by_direct_absorption_percent": 0.0}, "structure": {"cell": {"a": 7.606, "b": 9.802, "c": 10.322, "alpha": 106.11, "beta": 92.3, "gamma": 98.62}, "sites": [["Cu", "1a", 0, 0, 0], ["Mo", "2i", 0.0072, 0.8996, 0.6148], ["Mo", "2i", 0.3031, 0.1963, 0.6412], ["Mo", "2i", 0.491, 0.077, 0.359], ["C", "2i", 0.1542, 0.7247, 0.8856], ["C", "2i", 0.1705, 0.6103, 0.2955], ["C", "2i", 0.1841, 0.6463, 0.0657], ["C", "2i", 0.2133, 0.6156, 0.9289], ["C", "2i", 0.2186, 0.5393, 0.3855], ["C", "2i", 0.2254, 0.5726, 0.1642], ["C", "2i", 0.3254, 0.461, 0.128], ["C", "2i", 0.373, 0.3959, 0.2229], ["O", "2i", 0.0008, 0.7203, 0.5918], ["O", "2i", 0.0208, 0.0314, 0.2145], ["O", "2i", 0.0471, 0.128, 0.593], ["O", "2i", 0.2542, 0.9568, 0.6191], ["O", "2i", 0.2607, 0.0922, 0.4146], ["O", "2i", 0.2545, 0.1059, 0.0134], ["O", "2i", 0.3096, 0.235, 0.8154], ["O", "2i", 0.3329, 0.3599, 0.6076], ["O", "2i", 0.4264, 0.7451, 0.6201], ["O", "2i", 0.449, 1.0042, 0.187], ["O", "2i", 0.4817, 0.8737, 0.4028], ["N", "2i", 0.0921, 0.8163, 0.9882], ["N", "2i", 0.1091, 0.7668, 0.0957], ["N", "2i", 0.3198, 0.4367, 0.348], ["H", "2i", 0.0778, 0.8281, 0.1859], ["H", "2i", 0.0917, 0.6948, 0.3296], ["H", "2i", 0.1516, 0.7398, 0.7861], ["H", "2i", 0.1803, 0.5627, 0.4878], ["H", "2i", 0.2662, 0.5249, 0.8681], ["H", "2i", 0.2925, 0.1348, 0.9336], ["H", "2i", 0.3567, 0.3882, 0.4186], ["H", "2i", 0.3657, 0.4236, 0.0265], ["H", "2i", 0.3429, 0.0577, 0.0454], ["H", "2i", 0.4538, 0.3122, 0.2038]], "relaxed_in": "r²SCAN+rVV10", "starting_structure": "a measured one from the Crystallography Open Database"}, "ground_state": {"method": "r²SCAN+rVV10", "program": "dft", "energy_above_hull_meV_per_atom": 165, "magnetic_order": "ferromagnetic", "kind_of_order_is_decided_in_this_method": false}, "notes_on_the_results": {"notes": ["Every transition is moved up by 2.53 eV, which makes the least direct gap 3.82 eV, as in HSE06. That is also its band gap.", "The transition across r²SCAN+rVV10's least direct gap, at the zone-boundary point k = (0, 0, 0.5), is forbidden or nearly so: its Kane energy 2|p|²/m is under 0.01 eV. The first transition at that point whose mean Kane energy is 1 eV or more lies 2.13 eV higher.", "Direct absorption that is under 1 per μm, but can still matter in a thick piece, begins at the least direct gap of 3.82 eV.", "Some polarisation reaches 1 per μm at 4.61 eV, but from 5.07 to 5.25 eV none does, and only at 5.73 eV do they all. The first polarisation lies nearly perpendicular to the ab plane and the last nearly perpendicular to the bc plane, 83° apart. In between, the strongest absorption falls back to 0.46 per μm, at 5.22 eV.", "Up to 11 eV, the mean ε₂, smoothed by 0.1 eV, has peaks of 4.8 at 6.1 eV and 5.5 at 7.9 eV.", "The shift exceeds the gap that it corrects, so the strength of the absorption near the edge is uncertain. Where that absorption is strong, the index is uncertain too, even at long wavelengths. In a magnet one shift for all transitions is crude, and those within an ion's own shell, which colour many such crystals, are missing. Local fields would lower the index and the absorption most for light polarised perpendicular to its layers. In our tests on four layered semiconductors, that index less the one within the layers was 0.2 to 0.6 too high, so a large birefringence may be half the real one, and a small one many times too small or of the wrong sign.", "A weaker band lies below the main absorption, and the onset at 1 per μm may be either's.", "The remaining notes are on the crystal's structure and ground state.", "The magnetic order is undecided, since the lowest states are too close to rank with confidence. The spins lie 7.6 Å or more apart and hardly couple, so they would be paramagnetic at all but the lowest temperatures."]}, "run_times": {"this_property": ["HSE06 single point with band energies (71 atoms, 12 k-points, bands at 6 k-points, spin-polarised): 97 s on 32 vCPUs (AMD EPYC).", "r²SCAN+rVV10 single point with independent-particle optics (71 atoms, 64 k-points, 379 bands, k·p interpolation between the k-points, spin-polarised): 5.8 min on 16 vCPUs (AMD EPYC).", "r²SCAN+rVV10 single point with independent-particle optics (71 atoms, 64 k-points, 1 k-point for the optics, 115 empty bands, spin-polarised): 5.8 min on 16 vCPUs (AMD EPYC).", "Together these used 3.9 vCPU-hours."]}}